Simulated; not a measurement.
{"formula": "Y4AgTe2Se", "space_group": "P2/m", "property": "relaxed structure and formation energy", "method": {"name": "r²SCAN+rVV10", "program": "dft"}, "notes": ["A learned potential took the relaxation's first steps, and DFT finished it. No distortion of lower symmetry was looked for, except any that an order of spins or orbitals brings, so the crystal may be unstable against one.", "The values with spin–orbit coupling rest on a further run, with no atom moved. All the others leave it out.", "The hull is built from a list of measured and predicted phases of these elements, in the same method. Most of those were relaxed by a learned potential and then loosely by DFT, which in a few left the potential's cell as it was.", "In our tests the cohesive energies of 22 transition metals missed by 0.4 eV per atom on average, and a compound carries its elements' errors in proportion.", "The states at the Fermi level are averaged over about 0.1 eV.", "A label such as Y1 counts that element's sites, in the structure's order.", "Our list of phases has no other structure of this formula, so none was compared."], "values": {"formation_energy_eV_per_atom": -1.351, "energy_above_hull_meV_per_atom": 47, "cohesive_energy_eV_per_atom": 4.88, "band_gap_eV": 0.0, "states_at_fermi_level_per_eV_per_atom": 0.58, "unenhanced_sommerfeld_coefficient_mJ_per_K2_per_mol_of_atoms": 1.37, "density_g_per_cm3": 6.13, "volume_Å3_per_atom": 27.01, "magnetic_order": "none", "formation_energy_with_spin_orbit_eV_per_atom": -1.348, "band_gap_with_spin_orbit_eV": 0.0, "states_at_fermi_level_with_spin_orbit_per_eV_per_atom": 0.58, "dimensions_of_bonding": 3, "is_polar": false, "nearest_neighbours_Å": {"Ag–Y": 2.9, "Y–Se": 2.91, "Y–Te": 3.09}, "neighbours": {"Ag": "6 Y (4 at 2.90 and 2 at 2.93 Å) [octahedron, angles 86 to 94°]", "Y1": "2 Se at 2.91 Å, 1 Ag at 2.93 Å and 3 Te at 3.10 Å", "Y2": "2 Ag at 2.90 Å, 1 Se at 2.94 Å and 3 Te (1 at 3.09 and 2 at 3.10 Å)", "Te1": "6 Y (2 at 3.09 and 4 at 3.10 Å)", "Te2": "6 Y at 3.10 Å", "Se": "6 Y (4 at 2.91 and 2 at 2.94 Å)"}, "shortest_distances_of_other_pairs_Å": {"Y–Y": 3.99}, "lowest_mixture_of_other_formulas": [{"formula": "Y2TeSe", "space_group": "P6_3/mmc", "share_of_atoms": 0.5, "formation_energy_eV_per_atom": -1.85, "structure_is_by_analogy": true}, {"formula": "YAg", "space_group": "Pm-3m", "share_of_atoms": 0.25, "formation_energy_eV_per_atom": -0.317, "structure_is_from": "the Materials Project"}, {"formula": "YTe", "space_group": "P6_3/mmc", "share_of_atoms": 0.25, "formation_energy_eV_per_atom": -1.578, "structure_is_by_analogy": true}], "energy_above_that_mixture_meV_per_atom": 47}, "structure": {"cell": {"a": 7.396, "b": 4.134, "c": 7.448, "beta": 108.38}, "sites": [["Ag", "1a", 0, 0, 0], ["Y", "2m", 0.2275, 0, 0.7421], ["Y", "2n", 0.2276, 0.5, 0.2406], ["Te", "1e", 0.5, 0.5, 0], ["Te", "1g", 0.5, 0, 0.5], ["Se", "1f", 0, 0.5, 0.5]], "relaxed_in": "r²SCAN+rVV10", "before_relaxation": {"source": "a calculated one from the Alexandria database", "space_group": "P2/m", "cell": {"a": 7.431, "b": 4.165, "c": 7.502, "beta": 108.35}, "sites": [["Ag", "1a", 0, 0, 0], ["Y", "2m", 0.2283, 0, 0.7394], ["Y", "2n", 0.2299, 0.5, 0.2436], ["Te", "1e", 0.5, 0.5, 0], ["Te", "1g", 0.5, 0, 0.5], ["Se", "1f", 0, 0.5, 0.5]]}}, "notes_on_the_results": {"notes": ["Through its 3 Te and 2 Se, Y1 shares edges with 8 Y, and corners with 9 Y (Y–Se/Te–Y 86 to 180°). Through its 3 Te and 1 Se, Y2 shares edges with 5 Y, and corners with 10 Y (Y–Se/Te–Y 84 to 180°). That count leaves out Ag.", "The formation energy is relative to fcc Ag, hcp Y (ferromagnetic in r²SCAN+rVV10, unlike the real metal; the moments lower that metal by about 40 meV per Y atom), trigonal Te and trigonal Se.", "The YTe in the mixture lies 35 meV per atom below a measured form, which is in space group Fm-3m (COD 9008769).", "No lower state came from starting with parallel or opposed spins."], "on_the_method": {"known_error": "On compounds with a large volume per atom in our tests, it missed measured formation enthalpies by 0.06 eV per atom and volumes by 1.7% on average. Its competing phases and elements may have used any of our builds. Put on one zero, their energies agreed within 0.13 meV per atom in nine of ten, but about one magnetic run in fifty ended in another state."}}, "run_times": {"relaxation_and_ground_state": ["The learned potential PET-MAD, first guess at the structure, which DFT may not use (8 atoms): 10 s on 4 vCPUs (Intel Xeon).", "r²SCAN+rVV10 single point, 2 runs (8 atoms): 12 s (144 k-points, light settings) and 18 s (48 k-points, spin-polarised) on 4 vCPUs (AMD EPYC).", "r²SCAN+rVV10 single point, 9 runs: from 9 s (8 atoms, 144 k-points, spin-polarised, light settings) to 26 s (16 atoms, 72 k-points, spin-polarised, light settings) on 16 vCPUs (AMD EPYC), summing to 1.9 min.", "r²SCAN+rVV10 relaxation, 2 runs (8 atoms): 15 s (168 k-points, 6 steps) and 18 s (384 k-points, 4 steps) on 16 vCPUs (AMD EPYC).", "r²SCAN+rVV10 single point with band energies (8 atoms, 240 k-points, bands at 311 k-points): 13 s on 16 vCPUs (AMD EPYC).", "r²SCAN+rVV10 single point with density of states (8 atoms, 105 k-points, 840-point k-mesh for the density of states): 12 s on 16 vCPUs (AMD EPYC).", "r²SCAN+rVV10+SOC single point with density of states (8 atoms, 105 k-points, 840-point k-mesh for the density of states): 37 s on 16 vCPUs (AMD EPYC).", "Together these used 59 vCPU-minutes."]}}